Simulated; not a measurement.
{"fragment": "cyclo[CCCCHCH]", "formula": "C5H2", "face": "D0₂₃-ZrAl₃(110)", "about": "Part of a network of reactions for the thermal atomic layer deposition of ZrAl3 on itself. The slab was cut from the crystal at rev-vdW-DF2's lattice (a = 4.007, c = 17.296 Å), and is 8.6 Å thick, with its lowest 57% of atoms held and Al outermost. In rev-vdW-DF2 it had the lowest surface energy of 26 endings of 5 low-index faces that aren't polar, each in its smallest cell, at chemical potentials midway between those of the film's equilibria with its two neighbouring solids. In rev-vdW-DF2's tests of this slab with Cl, CO and an adatom, a finer k-mesh than the energies' moved an energy of adsorption by up to 0.03 eV (1.9%), a wider cell (where the site was the same) by 0.01 eV (0.7%), and more held layers by 0.05 eV (3.6%), where the percentages are of those energies' mean size. The film is taken to be this form of the crystal, though it may grow in another, or be amorphous.", "method": "Plane-wave PAW DFT. rev-vdW-DF2 made the structures and vibrations, from starts that learned potentials proposed, and r²SCAN+rVV10, optB88-vdW and RPBE are single points on those structures. optB88-vdW is close kin to rev-vdW-DF2, so their agreement shows little, and RPBE has no dispersion, so it binds large fragments too weakly. A star marks what is adsorbed. Each fragment is alone in its cell on a clean face, where a film that grows is crowded and rough. Energies are electronic, with no zero-point energy unless they say so. The slab is Al66Zr18, with its lowest 48 atoms held, in a cell of 1.47 nm² by 25 Å, with a dipole correction. Its k-mesh is 2×2 shifted for structures and 3×3 shifted for energies, which are extrapolated from a Gaussian smearing of 0.2 eV. Each energy had a search for lower electronic states. rev-vdW-DF2's also tested for a magnet, and the other methods have spin only where it found one. Free molecules and solids were relaxed in rev-vdW-DF2 too, in cells and meshes of their own, and each method has one cutoff for them and the slab. Atoms count as bonded within 1.22 times the sum of their covalent radii plus 0.1 Å, and hollows of different stacking aren't told apart. Wavenumbers are with the slab held still, so by the reduced mass the stretch of a bond to one of its atoms is too low, by up to about half where that atom is much the lighter.", "search": "The learned potential PET-MAD relaxed 112 starts, which were made by docking it at random sites. It then tried 96 changes to the lowest. Another learned potential relaxed 144 more starts. DFT relaxed 3 of the proposed structures.", "known_errors": ["Against 9 binding energies of H, O and small molecules on Ru, Rh and Ir, derived from measurements, the mean absolute error was 0.33 eV (29% of the mean size) in rev-vdW-DF2, 0.49 (43%) in r²SCAN+rVV10, 0.33 (29%) in optB88-vdW and 0.29 (25%) in RPBE. In rev-vdW-DF2, all of them were too strong. RPBE's error is mostly that of NH₃ and two alkanes, which it binds too weakly or not at all. In rev-vdW-DF2, 7 differences between them of over 0.2 eV (0.61 on average) were 25% off, and 100% had the right sign. So rev-vdW-DF2 missed our pass mark (0.2 eV and 25%, with differences under 50% off and 85% right in sign). Trends between faces are barely tested. No measured case had a halogen, a precursor or a large ligand, or was on Mo or a compound.", "A random 75 early fragments were searched again, about three times as hard and from another seed. In rev-vdW-DF2 that found a state over 0.1 eV lower (3% of a mean formation energy) in 6 of them, by at most 0.8 eV. The larger ones among them had had about 50 to 65 starts on PET-MAD, where later ones have 112."], "formation_energy_eV": {"reaction": "5 CH4(g) → cyclo[CCCCHCH]* + 9 H2(g)", "rev-vdW-DF2": 6.53, "r²SCAN+rVV10": 7.44, "optB88-vdW": 6.43, "RPBE": 7.97, "range": "1.54 eV, 22% of their mean size (1.01 eV without RPBE)", "signs": "agree"}, "in_rev-vdW-DF2": {"bonded": "C to 2 Al and 1 Zr; C to 1 Al; C to 2 Al", "bonds_to_the_slab_Å": {"C1–Al(s)": [2.05, 2.2], "C1–Zr(s)": [2.47], "C2–Al(s)": [1.97], "C7–Al(s)": [1.98, 2.06]}, "own_bonds_Å": {"C1–C2": 1.45, "C2–C3": 1.42, "C3–H4": 1.09, "C3–C5": 1.4, "C5–H6": 1.09, "C1–C7": 1.52, "C5–C7": 1.43}, "bader_charge_e": -2.98, "bader_charges_e": {"C1": -1.12, "C2": -0.7, "C3": -0.05, "H4": 0.03, "C5": -0.04, "H6": 0.03, "C7": -1.12}, "work_function_eV": {"clean": 4.21, "with_it": 4.1}, "d_band_centre_of_the_bonded_atoms_when_clean_eV": 1.24, "largest_move_of_a_slab_atom_Å": 0.41, "poses_and_their_eV_above_it_on_the_structures_mesh": [["C to 1 Al and 1 Zr; C to 2 Al and 1 Zr; C to 1 Al (×2)", -0.02], ["C to 2 Al and 1 Zr; C to 1 Al; C to 2 Al", 0.0], ["C to 1 Al and 1 Zr; C to 1 Al (×2); C to 2 Al and 1 Zr", 0.12]], "structure_Å": "C1 0.00 0.00 0.24; C2 0.79 -0.88 1.07; C3 0.98 -0.25 2.33; H4 1.53 -0.67 3.17; C5 0.39 1.02 2.31; H6 0.41 1.73 3.14; C7 -0.19 1.28 1.03; Zr(s) -1.13 -1.44 -1.41; Al(s) 1.07 0.48 -1.44; Al(s) -1.97 0.97 0.21; Al(s) 1.54 -2.30 -0.08; Al(s) 0.43 2.97 0.02"}, "run_times": ["a search for a fragment's poses with the learned potential PET-MAD (91 atoms): 1,032 s on 16 vCPUs (Intel Xeon).", "relaxations with a learned potential, and not DFT (91 atoms): 22 s on one shared H100.", "rev-vdW-DF2 relaxation of a slab, 4 runs (84 to 91 atoms): 34 to 175 s each on 16 vCPUs (AMD EPYC, Intel Xeon).", "rev-vdW-DF2 single point on a slab, with a search for lower electronic states, 4 runs (84 to 91 atoms): 63 to 751 s each on 16 vCPUs (AMD EPYC, Intel Xeon).", "r²SCAN+rVV10 single point on a slab, with a search for lower electronic states, 2 runs (84 to 91 atoms): 99 to 126 s each on 16 vCPUs (AMD EPYC).", "optB88-vdW single point on a slab, with a search for lower electronic states, 2 runs (84 to 91 atoms): 56 to 147 s each on 16 vCPUs (AMD EPYC, Intel Xeon).", "RPBE single point on a slab, with a search for lower electronic states, 2 runs (84 to 91 atoms): 31 to 49 s each on 16 vCPUs (AMD EPYC, Intel Xeon).", "rev-vdW-DF2 force constants of an adsorbate by finite differences in the DFT code, 2 runs (91 atoms): 574 to 579 s each on 16 vCPUs (Intel Xeon)."]}